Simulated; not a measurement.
{"formula": "CsAgZrS3", "space_group": "P2_1/m", "property": "effective masses", "method": {"name": "r²SCAN+rVV10 without spin–orbit coupling or phonons, as the bare bands' conductivity masses, averaged over each edge's carriers at 300 K", "program": "The DFT code and BoltzTraP2 26.3.1", "known_error": "In our tests against HSE06 with spin–orbit coupling, r²SCAN's mean masses were 8% off for the electrons of 12 semiconductors and 13% off for the holes of nine, which were mostly too light."}, "notes": ["A carrier's mass is the harmonic mean over directions.", "The distance to the next band is the least at one k-point, among the states within 0.1 eV of the edge.", "Values are capped at 50 mₑ. A heavier mass is only rough, and the interpolation's noise can make it far too light.", "Coordinates of k are in the reciprocal axes of the conventional cell.", "The remaining notes are on the crystal's structure and ground state.", "r²SCAN+rVV10 puts Cu's and Ag's filled d levels too high, so such a compound's gap is typically 0.6 to 1.1 eV too narrow, and can close."], "values": {"electron_mass_mₑ": 0.97, "electron_masses_by_direction_mₑ": {"along b": 0.45, "at 9° from the normal to the bc plane": 1.7, "at 9° from c": 3.9}, "electron_density_of_states_mass_mₑ": 1.3, "effective_density_of_conduction_states_at_300_K_per_cm3": 3.7e+19, "conduction_bottom_at": "zone-boundary point k = (0, 0, 0.5)", "distance_to_the_next_conduction_band_eV": 0.16, "hole_mass_mₑ": 1.1, "hole_masses_by_direction_mₑ": {"along b": 0.49, "along [101]": 1.3, "at 8° from [10−1]": "over 50"}, "hole_density_of_states_mass_mₑ": 2.0, "effective_density_of_valence_states_at_300_K_per_cm3": 7e+19, "valence_top_at": "Γ", "distance_to_the_next_valence_band_eV": 0.35}, "structure": {"cell": {"a": 8.736, "b": 3.873, "c": 9.875, "beta": 112.92}, "sites": [["Cs", "2e", 0.2464, 0.25, 0.2728], ["Ag", "2e", 0.0703, 0.25, 0.6083], ["Zr", "2e", 0.6859, 0.25, 0.1526], ["S", "2e", 0.1284, 0.25, 0.876], ["S", "2e", 0.5244, 0.25, 0.8671], ["S", "2e", 0.7503, 0.25, 0.4246]], "relaxed_in": "r²SCAN+rVV10", "starting_structure": "a calculated one from the Alexandria database"}, "ground_state": {"method": "r²SCAN+rVV10", "program": "dft", "energy_above_hull_meV_per_atom": 0, "magnetic_order": "none"}, "notes_on_the_results": {"notes": ["Holes, whose edge lies at Γ: 0.49 mₑ along b, 1.26 along [101] and 71 at 8° from [10−1], with a harmonic mean of 1.06. Their density-of-states mass, with all bands and valleys, is 1.98 mₑ. At the edge's own wavevector, the next band lies 0.47 eV lower. Among the states within 0.1 eV of the edge, that vertical distance falls to about 0.35 eV."]}, "run_times": {"this_property": ["r²SCAN+rVV10 single point with band energies, 6 runs (12 atoms, 36 k-points): from 11 s (bands at 52 k-points) to 36 s (bands at 320 k-points) on 16 vCPUs (Intel Xeon), summing to 1.8 min.", "BoltzTraP2, band interpolation and Boltzmann transport (12 atoms, 4 bands, 580 irreducible k-points): 23 s on 4 vCPUs (AMD EPYC).", "Together these used 31 vCPU-minutes."]}}